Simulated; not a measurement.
{"formula": "Mn6O11F", "space_group": "Cm", "property": "refractive index and optical absorption", "method": {"name": "r²SCAN+U by independent particles, moved to HSE06's gap, without excitons, local fields, phonons or spin–orbit coupling", "program": "dft", "known_error": "We have no test on magnets, and in our tests on 54 other crystals with direct gaps over 1.2 eV, it missed the refractive index measured below the gap by 3% on average."}, "notes": ["HSE06 can hold up moments and open a false gap in a compound that is really a metal, as many with one d electron or a mixed valence are.", "The onsets share the error of HSE06's gap. In our tests on 44 magnetic insulators of 3d metals, HSE06 missed the measured gap, mostly an edge of absorption, by 0.7 eV on average, and was usually too wide.", "Coordinates of k are in the reciprocal axes of the conventional cell.", "The remaining notes are on the crystal's structure and ground state.", "In our tests on oxides, the gap in r²SCAN with a U missed measured ones by 0.5 eV on average, and was about as often too wide as too narrow.", "r²SCAN+U can choose the wrong magnetic order, or give one to a crystal that really has none."], "caution": "Some of these results are doubtful; see the notes after them.", "values": {"refractive_index_at_long_wavelengths": 2.93, "electronic_permittivity": 8.59, "refractive_index_at_589_nm": 2.81, "refractive_index_at_589_nm_by_polarisation": {"at 21° from c": 2.39, "at 44° from a": 3.03, "along b": 3.07}, "birefringence_at_long_wavelengths": 0.271, "birefringence_at_589_nm": 0.682, "abbe_number": null, "onset_of_direct_absorption_at_1_per_μm_eV": 1.36, "onset_above_band_gap_eV": 0.28, "onset_of_direct_absorption_at_10_per_μm_eV": 1.7, "direct_absorption_at_589_nm_per_μm": 13, "efficiency_of_an_ideal_solar_cell_0.5_μm_thick_by_direct_absorption_percent": 24.0}, "structure": {"cell": {"a": 8.601, "b": 6.198, "c": 6.994, "beta": 113.18}, "sites": [["Mn", "2a", 0, 0, 0], ["Mn", "2a", 0.0037, 0, 0.4826], ["Mn", "2a", 0.3293, 0, 0.8286], ["Mn", "2a", 0.3345, 0, 0.3191], ["Mn", "2a", 0.6525, 0, 0.6627], ["Mn", "2a", 0.6666, 0, 0.1607], ["O", "2a", 0.1064, 0, 0.2809], ["O", "2a", 0.23, 0, 0.0267], ["O", "2a", 0.4297, 0, 0.6209], ["O", "2a", 0.5665, 0, 0.3666], ["O", "2a", 0.7645, 0, 0.9571], ["O", "4b", -0.0026, 0.3052, 0.9918], ["O", "4b", 0.1652, 0.1963, 0.6635], ["O", "4b", 0.3307, 0.3049, 0.3221], ["F", "2a", 0.8866, 0, 0.6941]], "relaxed_in": "r²SCAN+U (U = 1.7 eV on Mn)", "starting_structure": "a calculated one from the Materials Project"}, "ground_state": {"method": "r²SCAN+U", "program": "dft", "energy_above_hull_meV_per_atom": 30, "magnetic_order": "ferrimagnetic", "kind_of_order_is_decided_in_this_method": false}, "notes_on_the_results": {"notes": ["Every transition is moved up by 0.81 eV, which makes the least direct gap 1.29 eV, as in HSE06. The band gap in HSE06 is 1.07 eV, and without phonons nothing is absorbed between the two. The calculated cell is nearly 3 copies of a smaller one, whose bands it folds together, so the least direct gap here may be an indirect gap of that smaller cell.", "The transition across r²SCAN+U's least direct gap, at the zone-boundary point k = (0, 0, 0.5) in this cell's folded zone, is weak: its Kane energy 2|p|²/m is 0.21 eV, as a mean over polarisations. The first transition at that point whose mean Kane energy is 1 eV or more lies 2.22 eV higher.", "Some polarisation reaches 1 per μm at 1.30 eV, and at 1.50 eV all of them do, a spread of 0.20 eV. The first polarisation lies at 30° from c and the last at 46° from a, 82° apart.", "Up to 8 eV, the mean ε₂, smoothed by 0.1 eV, has peaks of 6.4 at 1.8 eV and 9.6 at 4.8 eV.", "Light of 589 nm lies above the direct gap, so the index there is the real part of a complex one, which we haven't tested and which can change fast with the wavelength. The mean index doesn't rise from 656 nm to 486, where it is 3.06 and 3.00, so it has no Abbe number.", "Sunlight (AM1.5G) offers 44.7 mA/cm² above the band gap of 1.07 eV, of which a film 500 nm thick on a mirror, with no reflection at its front, absorbs 33.6 by direct transitions. With only the radiative loss of a perfect absorber with that gap, a film's efficiency would be 24.0%. That is as uncertain as the absorption near the edge.", "The shift exceeds the gap that it corrects, so the strength of the absorption near the edge is uncertain. Where that absorption is strong, the index is uncertain too, even at long wavelengths. In a magnet one shift for all transitions is crude, and those within an ion's own shell, which colour many such crystals, are missing.", "The remaining notes are on the crystal's structure and ground state.", "Another structure of this formula, one from the Materials Project in space group Amm2, lies 5 meV per atom below the crystal.", "The magnetic order is undecided, since the runs disagree on how the lowest states rank.", "Against the structure on which the magnetic orders were first compared, the lowest one's relaxation shifts atoms by up to 0.08 Å."]}, "run_times": {"this_property": ["HSE06 single point with band energies (18 atoms, 45 k-points, bands at 9 k-points, spin-polarised): 63 s on 16 vCPUs (AMD EPYC).", "r²SCAN+U single point with independent-particle optics (18 atoms, 288 k-points, 144-point k-mesh for the optics, 158 bands, k·p interpolation between the k-points, spin-polarised): 2.5 min on 16 vCPUs (Intel Xeon).", "r²SCAN+U single point with independent-particle optics (18 atoms, 288 k-points, 1 k-point for the optics, 51 empty bands, spin-polarised): 73 s on 16 vCPUs (AMD EPYC).", "Together these used 77 vCPU-minutes."]}}